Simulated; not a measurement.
{"formula": "TmCo2B2C", "space_group": "I4/mmm", "property": "optical response and colour of a metal", "method": {"name": "r²SCAN", "program": "our DFT code", "known_error": "In our tests on 21 metals, its reflectance near 633 nm missed the measured one by 4 percentage points in the median, but by 19 to 28 in copper, TiN and AuAl₂, and in an earlier test by 38 in VN."}, "notes": ["The spectrum is that of independent particles, without local fields or spin–orbit coupling. The free electrons' damping isn't calculated, but taken as 0.1 eV. The transitions between bands are smeared by 0.1 eV, and their lifetimes, which would smooth peaks and dips, are left out.", "A reflectance is a flat surface's at normal incidence, and the colour is that of its mirror reflection in daylight. They and ε are means over polarisations. The film is free-standing and has that mean ε, and the sunlight is AM1.5G. The sphere is far smaller than the wavelength, and a value for a range is a mean over photon energy.", "These are the figures of the magnetic order that is given, and can change much with that order. The plasma energy and colour can be far off if the moments are false. The 4f electrons of Tm are held in the core, so every transition from or to them is missing.", "The lowest plasmon is taken as the first energy at which ε₁ rises through zero with an ε₂ under 2, or under 5 if that zero is sharp. The strongest peak of energy loss can lie far higher. Over 8 eV ε₁ often grazes zero, so the plasmon can be many eV wide, and another zero could have counted. Its energy hasn't been tested against measurement.", "The remaining notes are on the crystal's structure and ground state.", "Tm is calculated as trivalent, with its 4f electrons held in the core, so their moment and levels are left out. Its PAW file is pslibrary's, regenerated with an added f projector that was set by agreement with VASP.", "r²SCAN puts the magnetic metals Cr, Fe and Co too low in energy beside many of their compounds, so one that has been made can seem unstable, most of all where that element is among its competing phases.", "r²SCAN can give a metal moments that are too large, or that the real one lacks, and can choose the wrong order."], "values": {"unscreened_plasma_energy_of_free_electrons_eV": 3.22, "least_unscreened_plasma_energy_over_polarisations_eV": 2.65, "polarisation_of_plasmon_and_onset": "across c", "lowest_plasmon_eV": 20.01, "interband_onset_eV": null, "reflectance_percent": {"450 nm": 53, "550 nm": 59, "633 nm": 57, "650 nm": 56}, "permittivity_at_633_nm": {"ε1": 1.1, "ε2": 27}, "interband_ε2": {"0.5 eV": 26, "0.75 eV": 41, "1 eV": 35, "1.25 eV": 32, "1.5 eV": 29, "2 eV": 27, "3 eV": 11, "5 eV": 5.7}, "colour_CIELAB": {"L*": 81, "a*": -2, "b*": 5, "C*": 5}, "sunlight_absorbed_by_an_opaque_piece_percent": 42, "daylight_through_a_10_nm_film_percent": 20, "width_of_hyperbolic_range_eV": 0.0, "absorption_of_a_small_sphere_in_water_um2_per_um3": {"400 to 700 nm": 17, "700 to 1350 nm": 4.6}, "mean_interband_ε2_from_800_to_2500_nm": 34}, "structure": {"cell": {"a": 3.442, "c": 10.607}, "sites": [["Tm", "2a", 0, 0, 0], ["Co", "4d", 0, 0.5, 0.25], ["B", "4e", 0, 0, 0.3588], ["C", "2b", 0, 0, 0.5]], "relaxed_in": "r²SCAN", "starting_structure": "a calculated one from the Materials Project"}, "ground_state": {"method": "r²SCAN", "program": "our DFT code", "energy_above_hull_meV_per_atom": 22, "magnetic_order_without_4f_moments": "antiferromagnetic"}, "notes_on_the_results": {"notes": ["The free electrons' plasma energy is 3.22 eV (3.5 across c and 2.7 along c). The plasmon is given for light polarised across c, where the crystal conducts best. That polarisation's ε₁ first rises through zero at 0.47 eV, but with an ε₂ of 39 that is too damped to count as a plasmon. The lowest zero that is sharp, or has little loss, is the plasmon at 20.01 eV.", "Up to 8 eV, the mean ε₂ of the transitions between bands has a local peak of 41 at 0.8 eV. For light polarised across c, the ε₂ of the transitions between bands is already over 1 at 0.3 eV, the lowest energy that is looked at, so no onset is given. A clear window, in which it stays under 1 just above the plasmon, is looked for only where the plasmon lies under 5 eV.", "At 633 nm, by axis, ε is 1.8 + 23i across c and −0.34 + 34i along c. Depending on the polarisation, it reflects 55% across c and 62% along c, a contrast of 7 points.", "The absorption of a small sphere of it in water has no strong, clear peak between 0.5 and 5 eV, but rises to 60 μm² per μm³ by 5 eV. The sphere's plasmon needs ε₁ near −3.5 and a small ε₂.", "From 3.42 eV to 5.10 eV, ε₁ is negative for one polarisation and positive for another, and that is the widest of several such stretches. But to count as hyperbolic it has to be larger in size than ε₂ in both, and no such range is 0.05 eV wide. Within that stretch it comes nearest at 4.83 eV, where ε is 1.5 + 6.0i across c and −1.4 + 5.4i along c."]}, "run_times": {"this_property": ["Our DFT code, r²SCAN single point with independent-particle optics (12 atoms, 726 k-points, 73 empty bands, spin-polarised): 4.9 min on 16 vCPUs (AMD EPYC)."]}}